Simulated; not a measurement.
{"about": "The threshold displacement energy is the least kinetic energy that one atom of a crystal has to be given for a defect to be left behind. It decides which ions and electrons damage the crystal in plasma etching, ion implantation and electron microscopy, and it depends strongly on the direction of the kick.", "case": "Sb, bonded to 6 Te, in Sb2Te3 (tetradymite structure), kicked in one direction (random direction 1, along [−0.49 −0.51 1 −0.26], 24° from pointing at a bonded neighbour)", "series": ["Displacing Sb, bonded to 6 Te, in Sb2Te3 (tetradymite structure), as the kick's direction (indexed in hexagonal axes) changes", "Displacing an atom A, bonded to 6 X, in crystals A2X3 of the tetradymite structure, with the kick's direction fixed (random direction 1, along [−0.49 −0.51 1 −0.26], 24° from pointing at a bonded neighbour), as the crystal changes"], "method": "Born–Oppenheimer molecular dynamics in r²SCAN, in VASP (plane waves to 300 eV, the PAW files Sb, Te, one mean-value k-point, no spin, and Gaussian smearing of 0.1 eV), in a cell of 140 atoms at the lattice constants of r²SCAN+rVV10. One atom of the relaxed crystal is given the kick, and our own velocity Verlet integrator moves the atoms on VASP's forces. Friction on the half of the atoms that lie farthest from the kick stands in for the rest of the crystal. A trajectory ends once every atom is back on a site of its own element, though not necessarily its first one, or once the damage has stopped changing. What is left is then relaxed, and counts as damage if an atom is still out of place and the cell lies over 0.5 eV above the perfect one. The kick is raised in strides of 20%, or more while no atom gets far, and the first stride that leaves damage is halved. Where an atom first went over 1.8 bonds and came back, at under two thirds of the threshold, the kicks 9.5% on either side are tried too. This is the bulk crystal, in which the next layer stops an atom that would leave a monolayer.", "limits": "The nuclei are classical and start at rest, with no thermal or zero-point motion, which would blur the threshold. The electrons stay in their lowest state without spin, so excited states and doping play no part. The cell as a whole is neutral, though a vacancy and an interstitial in it can take opposite charges. Damage counts as lasting if it's still there at the end, however small the barrier to its healing, so much of it may not survive at room temperature. A stronger kick doesn't always leave more damage, and a narrow window of damage can be missed between the kicks that were tried, or below them.", "tests_of_the_method": "The cell's size, the friction and the rules for ending a trajectory were tested without DFT, on 180 thresholds in eight classical models of Si, diamond, SiC, GaN, CdTe, quartz and MgO, against longer runs in cells of about 4,000 atoms with no friction, and with the damage relaxed in both. Of the thresholds for any damage, 60% were the same and 86% within 20%, but 8% differed by over a factor of 1.5, and those for a vacancy and an interstitial did about as well. In the same models a search in steps of 9.5% found a lower window of damage in a tenth of the cases, a median 30% lower. The PAW files' errors at short range are from two free atoms' energy in r²SCAN, in VASP at 400 eV, less that with all electrons, in PySCF. Of 24 relaxed vacancy–interstitial pairs that were drawn at random (in Al2O3, AlN, GaAs, Ge, MgO, Si3N4, SiC, SiGe, SiO2), and run for 0.5 ps at about 250 K, 24 lasted. ", "lab_check": "In crystals of this sort these thresholds haven't been checked against measurements. In oxides, the same method's least thresholds for O came out 60% and 72% under two measured ones.", "crystal_in_r²SCAN": {"name": "Sb2Te3 (tetradymite structure)", "axes_in_which_directions_are_indexed_Å": {"a": [4.286, 0.0, 0.0], "b": [-2.143, 3.712, 0.0], "c": [0.0, 0.0, 31.085]}, "volume_per_atom_Å³": 32.96, "masses_Da": {"Sb": 121.76, "Te": 127.6}, "shortest_distance_between_the_supercell's_images_Å": 17.2, "the_struck_atom's_bonds_Å": {"Te": [3.0, 3.0, 3.01, 3.17, 3.17, 3.18]}, "note": "The cell, and so its axes and volume, are r²SCAN+rVV10's.", "the_struck_atom's_Bader_charge": 0.59, "mean_Bader_charges": {"Sb": 0.59, "Te": -0.39}}, "direction": {"name": "random direction 1, along [−0.49 −0.51 1 −0.26], 24° from pointing at a bonded neighbour", "unit_vector": [-0.302, -0.545, -0.782], "atoms_near_its_line": [{"element": "Te", "ahead_Å": 1.53, "aside_Å": 2.78}, {"element": "Te", "ahead_Å": 2.9, "aside_Å": 1.29}, {"element": "Sb", "ahead_Å": 4.42, "aside_Å": 1.5}]}, "threshold_displacement_energy_in_r²SCAN": {"for_any_lasting_damage": {"eV": 12.5, "between_eV": [11.9, 13.1]}, "for_a_vacancy_and_an_interstitial": {"eV": 12.5, "between_eV": [11.9, 13.1]}, "about": "Each is the middle of the two kicks that it lies between. The second needs an empty site: one that is left over when as many sites as possible are each given an atom of their own, within 0.8 of their shortest bond, or 0.65 for an atom of another element that has a nearer site. The second is usually sought up to three times the first, or 153 eV. The first also counts switched bonds and swapped atoms, if they cost over 0.5 eV. Either counts damage among any of the crystal's elements, and not only the struck one."}, "kicks_tried_in_r²SCAN": [{"kick_eV": 6.91, "outcome": "no damage: the crystal healed", "farthest_move_of_the_struck_atom_Å": 1.59, "most_kinetic_energy_of_another_atom_eV": 2.8, "fs": 416, "steps": 64, "drift_in_energy_as_percent_of_the_kick": 0.3}, {"kick_eV": 9.95, "outcome": "no damage: the crystal healed", "farthest_move_of_the_struck_atom_Å": 2.06, "most_kinetic_energy_of_another_atom_eV": 4.2, "fs": 445, "steps": 72, "drift_in_energy_as_percent_of_the_kick": -0.2}, {"kick_eV": 11.9, "outcome": "no damage: the crystal healed", "farthest_move_of_the_struck_atom_Å": 3.09, "most_kinetic_energy_of_another_atom_eV": 5.1, "fs": 1242, "steps": 181, "drift_in_energy_as_percent_of_the_kick": -0.4}, {"kick_eV": 13.1, "outcome": "damage (empty sites: 2 Sb; atoms between sites or sharing one: 2 Sb)", "farthest_move_of_the_struck_atom_Å": 4.76, "most_kinetic_energy_of_another_atom_eV": 5.6, "stored_energy_eV": 2.92, "fs": 1402, "steps": 204, "drift_in_energy_as_percent_of_the_kick": 0.0}, {"kick_eV": 14.3, "outcome": "damage (empty sites: 2 Sb; atoms between sites or sharing one: 2 Sb)", "farthest_move_of_the_struck_atom_Å": 4.6, "most_kinetic_energy_of_another_atom_eV": 6.1, "stored_energy_eV": 2.92, "fs": 1023, "steps": 155, "drift_in_energy_as_percent_of_the_kick": -0.4}], "course_of_the_weakest_damaging_kick_in_r²SCAN": {"kick_eV": 13.1, "columns": ["fs", "the struck atom's distance from its site, Å", "its kinetic energy, eV", "the cell's potential energy, eV"], "rows": [[7.67, 0.35, 12.86, 0.24], [10.16, 0.46, 12.67, 0.43], [15.21, 0.68, 12.02, 1.07], [23.13, 1.02, 9.95, 2.99], [35.79, 1.44, 4.97, 6.0], [52.66, 1.78, 2.64, 4.22], [78.09, 2.12, 0.87, 7.05], [113.96, 2.39, 0.22, 7.17], [172.74, 2.62, 0.17, 7.88], [261.74, 2.91, 0.04, 8.9], [389.24, 3.61, 0.28, 8.16], [576.74, 4.14, 0.41, 6.77], [861.74, 4.39, 0.03, 6.76], [1289.24, 3.67, 0.04, 5.19]], "highest_potential_energy": {"eV": 9.85, "as_percent_of_the_kick": 75, "fs": 299.2, "the_struck_atom's_distance_from_its_site_Å": 2.96}, "most_kinetic_energy_of_another_atom": {"element": "Te", "eV": 5.58, "fs": 56.5}, "closest_approaches_Å": {"Sb–Sb": 2.7, "Sb–Te": 2.14, "Te–Te": 2.5}, "error_of_the_PAW_files_for_two_free_atoms_that_close_as_percent_of_the_kick": {"Sb–Te": 0.1}}, "what_it_leaves_in_r²SCAN": {"kick_eV": 13.1, "the_struck_atom_ends": "on another site of its own element, 4.1 Å from its start", "empty_sites": [{"element": "Sb", "from_the_struck_atom's_site_Å": 0.0}, {"element": "Sb", "from_the_struck_atom's_site_Å": 6.34}], "atoms_out_of_place": 2, "those_atoms": [{"atom": "another Sb (number 131)", "moved_Å": 3.07, "nearest_site": "Te", "from_that_site_Å": 2.71, "from_the_nearest_empty_site_or_its_periodic_image_Å": 5.2, "neighbours_Å": [["Te", 2.89], ["Te", 2.97], ["Te", 3.0], ["Te", 3.07], ["Te", 3.08], ["Te", 3.17]]}, {"atom": "another Sb (number 121)", "moved_Å": 2.71, "nearest_site": "Te", "from_that_site_Å": 2.51, "from_the_nearest_empty_site_or_its_periodic_image_Å": 2.71, "neighbours_Å": [["Te", 2.86], ["Te", 2.89], ["Te", 2.94], ["Te", 3.16], ["Te", 3.27], ["Te", 3.39]]}], "atoms_that_took_a_like_atom's_site": 1, "stored_energy_eV": 2.92, "stored_as_percent_of_the_kick": 22}, "energies_by_method": {"about": "Single points in VASP, without spin, on the r²SCAN structures from the kick of 13.1 eV, each less the perfect cell's energy in the same method. They show how far the methods agree on the energies behind the threshold, and aren't thresholds themselves.", "potential_energy_of_its_highest_frame": {"r²SCAN": {"eV": 9.85}, "PBEsol": {"eV": 9.2, "percent_over_r²SCAN": -6.6}, "RPBE": {"eV": 9.59, "percent_over_r²SCAN": -2.6}, "HSE06": {"eV": 9.39, "percent_over_r²SCAN": -4.7}, "with_other_settings": {"r²SCAN on four k-points": {"eV": 9.73, "percent_over_r²SCAN": -1.3}}, "the_methods_agree_on_its_sign": true}, "energy_stored_in_the_relaxed_damage": {"r²SCAN": {"eV": 2.92}, "PBEsol": {"eV": 2.79, "percent_over_r²SCAN": -4.5}, "RPBE": {"eV": 3.04, "percent_over_r²SCAN": 4.1}, "HSE06": {"eV": 2.52, "percent_over_r²SCAN": -13.7}, "with_other_settings": {"r²SCAN on four k-points": {"eV": 2.89, "percent_over_r²SCAN": -0.9}}, "the_methods_agree_on_its_sign": true}, "spin": "In r²SCAN, a start from parallel moments on the atoms around the damage finds no lower state with spin."}, "projectiles_from_r²SCAN's_threshold_for_any_damage": {"about": "The least energy with which each could hand a free atom of this element 12.5 eV, in one head-on collision. These aren't a real ion's thresholds: it loses energy on its way in and pushes on several atoms at once, but in a compound can hand on more by way of another element's atom.", "ions_eV": {"H": 384.0, "He": 101.0, "B": 41.7, "F": 26.8, "Ar": 16.8, "As": 13.3, "Xe": 12.5}, "electron_keV": 474.0}, "doubts": ["Some of these results are doubtful; see the notes after them."], "structures": {"about": "Lengths are in Å, positions are Cartesian, and atoms are counted from 0.", "primitive_cell": {"symbols": ["Sb", "Sb", "Te", "Te", "Te"], "cell": [[2.1429, 1.2372, 10.3616], [-2.1429, 1.2372, 10.3616], [0.0, -2.4744, 10.3616]], "positions": [[0.0, 0.0, 12.3389], [0.0, 0.0, 18.7458], [0.0, 0.0, 0.0], [0.0, 0.0, 6.6796], [0.0, 0.0, 24.4051]]}, "struck_atom_of_the_primitive_cell": 0, "supercell_in_primitive_vectors": [[-4, 1, 2], [0, 3, -4], [0, -4, 3]], "struck_atom_of_the_supercell": {"number": 0, "starts_at": [-2.148, -13.607, -8.38]}, "supercell_after_the_kick_of_13.1_eV": {"symbols": ["Sb", "Sb", "Te", "Te", "Te", "Sb", "Sb", "Te", "Te", "Te", "Sb", "Sb", "Te", "Te", "Te", "Sb", "Sb", "Te", "Te", "Te", "Sb", "Sb", "Te", "Te", "Te", "Sb", "Sb", "Te", "Te", "Te", "Sb", "Sb", "Te", "Te", "Te", "Sb", "Sb", "Te", "Te", "Te", "Sb", "Sb", "Te", "Te", "Te", "Sb", "Sb", "Te", "Te", "Te", "Sb", "Sb", "Te", "Te", "Te", "Sb", "Sb", "Te", "Te", "Te", "Sb", "Sb", "Te", "Te", "Te", "Sb", "Sb", "Te", "Te", "Te", "Sb", "Sb", "Te", "Te", "Te", "Sb", "Sb", "Te", "Te", "Te", "Sb", "Sb", "Te", "Te", "Te", "Sb", "Sb", "Te", "Te", "Te", "Sb", "Sb", "Te", "Te", "Te", "Sb", "Sb", "Te", "Te", "Te", "Sb", "Sb", "Te", "Te", "Te", "Sb", "Sb", "Te", "Te", "Te", "Sb", "Sb", "Te", "Te", "Te", "Sb", "Sb", "Te", "Te", "Te", "Sb", "Sb", "Te", "Te", "Te", "Sb", "Sb", "Te", "Te", "Te", "Sb", "Sb", "Te", "Te", "Te", "Sb", "Sb", "Te", "Te", "Te"], "cell": [[-10.7144, -8.6604, -10.3616], [-6.4286, 13.6091, -10.3616], [8.5715, -12.3719, -10.3616]], "positions": [[-4.1, -14.79, -11.74], [-2.13, -13.6, -2.04], [-2.12, -13.59, -20.8], [-2.1, -13.57, -13.83], [-2.16, -13.63, 3.68], [-4.2, -9.85, -8.13], [-4.27, -9.92, -1.96], [-4.27, -9.91, -20.75], [-4.26, -9.88, -13.95], [-4.3, -9.91, 3.65], [-6.37, -6.09, -8.44], [-6.41, -6.22, -1.9], [-6.47, -6.15, -20.76], [-6.41, -6.2, -14.04], [-6.42, -6.24, 3.7], [-6.54, -8.62, 1.85], [-6.41, -8.63, 8.44], [-6.42, -8.64, -10.36], [-6.43, -8.63, -3.65], [-6.44, -8.55, 14.1], [-8.49, -2.4, -8.56], [-8.59, -2.51, -1.67], [-8.52, -2.63, -20.69], [-8.56, -2.47, -14.1], [-8.58, -2.43, 3.74], [-8.55, -4.81, 2.2], [-8.57, -4.96, 8.34], [-8.55, -4.93, -10.41], [-8.25, -4.74, -3.73], [-8.52, -4.87, 13.97], [-10.68, 1.29, -8.42], [-10.72, 1.32, -1.8], [-10.68, 1.32, -20.58], [-10.71, 1.25, -14.08], [-10.71, 1.23, 3.72], [-2.14, -6.1, -8.35], [-2.13, -6.22, -1.98], [-2.11, -6.2, -20.72], [-2.14, -6.19, -14.02], [-2.13, -6.22, 3.7], [-2.18, -8.71, 2.02], [-2.15, -8.66, 8.42], [-2.15, -8.61, -10.29], [-2.16, -8.64, -3.71], [-2.13, -8.6, 14.06], [-4.26, -2.39, -8.35], [-4.3, -2.49, -2.02], [-4.26, -2.48, -20.67], [-4.26, -2.47, -14.11], [-4.25, -2.5, 3.7], [-4.26, -4.98, 2.03], [-4.29, -4.89, 8.29], [-4.26, -4.9, -10.36], [-4.28, -4.95, -3.65], [-4.26, -4.89, 14.07], [-6.45, 1.21, -8.24], [-6.56, 1.17, -1.82], [-6.47, 1.23, -20.64], [-6.43, 1.24, -14.11], [-6.44, 1.22, 3.71], [-6.52, -1.29, 2.09], [-6.4, -1.23, 8.31], [-6.4, -1.21, -10.38], [-6.49, -1.25, -3.57], [-6.43, -1.21, 14.07], [-8.67, 2.46, 2.12], [-8.61, 2.48, 8.33], [-8.56, 2.47, -10.38], [-8.61, 2.47, -3.59], [-8.6, 2.44, 14.12], [2.14, -8.66, 2.1], [2.1, -8.73, 8.31], [2.13, -8.65, -10.36], [2.14, -8.66, -3.66], [2.11, -8.67, 13.89], [0.0, -2.4, -8.38], [0.08, -2.52, -2.02], [0.0, -2.51, -20.7], [-0.01, -2.42, -14.06], [0.02, -2.55, 3.63], [-0.02, -4.97, 1.93], [-0.03, -4.9, 8.26], [-0.03, -4.9, -10.34], [0.02, -4.98, -3.68], [-0.03, -4.89, 14.0], [-2.05, 1.33, -8.48], [-2.19, 1.19, -2.07], [-2.14, 1.21, -20.71], [-2.15, 1.3, -14.02], [-2.14, 1.2, 3.58], [-2.16, -1.34, 1.93], [-2.19, -1.09, 8.52], [-2.15, -1.19, -10.42], [-2.15, -1.26, -3.72], [-2.14, -1.17, 14.02], [-4.34, 2.37, 1.85], [-4.46, 2.41, 8.59], [-4.35, 2.45, -10.38], [-4.32, 2.44, -3.67], [-4.27, 2.46, 14.07], [-6.55, 6.25, 1.88], [-6.45, 6.11, 8.44], [-6.43, 6.13, -10.38], [-6.48, 6.18, -3.7], [-6.47, 6.16, 14.1], [6.47, -8.49, 2.18], [6.41, -8.68, 8.27], [6.41, -8.69, -10.43], [6.46, -8.63, -3.31], [6.45, -8.67, 13.86], [4.36, -4.99, 2.2], [4.25, -4.98, 8.27], [4.24, -4.92, -10.42], [4.22, -4.9, -3.56], [4.27, -4.92, 13.92], [2.14, -1.35, 1.91], [2.2, -1.13, 8.5], [2.13, -1.18, -10.36], [2.17, -1.25, -3.67], [2.13, -1.22, 14.0], [-0.01, 2.36, 1.78], [0.17, 2.51, 5.68], [0.02, 2.55, -10.37], [-0.01, 2.45, -3.71], [0.02, 2.52, 14.14], [-0.01, 0.07, 12.34], [0.04, -0.06, 18.72], [0.01, -0.06, -0.01], [0.02, -0.2, 6.68], [0.02, -0.01, 24.31], [-2.22, 6.23, 1.63], [-2.2, 6.06, 5.32], [-2.17, 6.19, -10.25], [-2.17, 6.16, -3.75], [-2.07, 6.26, 14.09], [-4.37, 9.95, 1.91], [-4.14, 9.93, 8.57], [-4.28, 9.88, -10.35], [-4.3, 9.91, -3.69], [-4.28, 9.9, 14.14]]}}, "notes_on_the_results": {"doubts": ["At 13.1 eV one of the 2 sites that count as empty has its own atom only 0.90 bonds away, so there may be one vacancy fewer."]}, "run_times": ["r²SCAN+rVV10 relaxation of the crystal's own cell in VASP (5 atoms): 5,179 s on 16 vCPUs (AMD EPYC).", "r²SCAN relaxation in VASP (140 atoms): 598 s on 32 vCPUs (AMD EPYC).", "a leg of a r²SCAN trajectory in VASP, 12 runs (140 atoms): 1,329 to 3,705 s each on 32 vCPUs (AMD EPYC, Intel Xeon).", "r²SCAN relaxation after a trajectory, in VASP, 2 runs (140 atoms): 625 to 773 s each on 32 vCPUs (AMD EPYC, Intel Xeon).", "single points in VASP (r²SCAN, PBEsol, RPBE), 3 runs (140 atoms): 188 to 386 s each on 32 vCPUs (AMD EPYC).", "single point in VASP (r²SCAN), 4 runs (140 atoms): 486 to 657 s each on 32 vCPUs (AMD EPYC, Intel Xeon).", "single points in VASP (r²SCAN, HSE06), 3 runs (140 atoms): 2,923 to 4,995 s each on 32 vCPUs (AMD EPYC, Intel Xeon).", "r²SCAN single point in VASP, with Bader's charges by critic2 (140 atoms): 302 s on 32 vCPUs (Intel Xeon)."]}